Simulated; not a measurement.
{"formula": "Ag2PbSnBr6", "space_group": "R-3", "property": "refractive index and optical absorption", "method": {"name": "r²SCAN+rVV10 by independent particles, moved to HSE06's gap, without excitons, local fields, phonons or spin–orbit coupling", "program": "dft", "known_error": "In our tests on 54 crystals with direct gaps over 1.2 eV, it missed the refractive index measured below the gap by 3% on average, while Abbe numbers were about a quarter too high, and absorption near the edge was often only half the measured."}, "notes": ["The onsets share the error of HSE06's gap. In our tests on 56 compounds of Tl, Pb or Bi, HSE06 without spin–orbit coupling missed the measured gap by 0.5 eV on average, and was usually too wide.", "If this is a halide perovskite, its gap with the coupling is far too narrow: in our tests by 0.5 eV with germanium, and in static cubic cells by 1.1 to 2.1 with tin and 1.5 with lead.", "The remaining notes are on the crystal's structure and ground state.", "r²SCAN+rVV10 puts Cu's and Ag's filled d levels too high, so such a compound's gap is typically 1 to 2 eV too narrow, and can close.", "With spin–orbit coupling a gap in r²SCAN+rVV10 is usually too narrow, so it needn't be nearer the real one than the gap without."], "caution": "Some of these results are doubtful; see the notes after them.", "values": {"refractive_index_at_long_wavelengths": 2.3, "electronic_permittivity": 5.27, "refractive_index_at_589_nm": 2.48, "refractive_index_at_589_nm_by_polarisation": {"across c": 2.46, "along c": 2.51}, "birefringence_at_long_wavelengths": 0.042, "birefringence_at_589_nm": 0.049, "abbe_number": 7.8, "onset_of_direct_absorption_at_1_per_μm_eV": 2.9, "onset_above_band_gap_eV": 0.21, "onset_of_direct_absorption_at_10_per_μm_eV": 3.03, "direct_absorption_at_589_nm_per_μm": 0, "efficiency_of_an_ideal_solar_cell_0.5_μm_thick_by_direct_absorption_percent": 5.4}, "structure": {"cell": {"a": 7.183, "c": 20.799}, "sites": [["Ag", "6c", 0, 0, 0.3315], ["Pb", "3a", 0, 0, 0], ["Sn", "3b", 0, 0, 0.5], ["Br", "18f", 0.0038, 0.3498, 0.9189]], "relaxed_in": "r²SCAN+rVV10", "starting_structure": "a calculated one from the Alexandria database"}, "ground_state": {"method": "r²SCAN+rVV10", "program": "dft", "energy_above_hull_meV_per_atom": 43, "magnetic_order": "none"}, "notes_on_the_results": {"notes": ["Every transition is moved up by 0.37 eV, which makes the least direct gap 2.87 eV, as in HSE06. The band gap in HSE06 is 2.69 eV, and without phonons nothing is absorbed between the two.", "The transition across r²SCAN+rVV10's least direct gap, at Γ, is allowed: its Kane energy 2|p|²/m is 1.74 eV, as a mean over polarisations (0.00 across c and 5.2 along c). Another strong transition lies only 0.08 eV higher, and isn't counted.", "Up to 10 eV, the mean ε₂, smoothed by 0.1 eV, has peaks of 5.3 at 4.7 eV, 6.8 at 5.7 eV and 4.6 at 7.6 eV.", "Sunlight (AM1.5G) offers 4.1 mA/cm² above the band gap of 2.69 eV, of which a film 500 nm thick on a mirror, with no reflection at its front, absorbs 2.5 by direct transitions. With only the radiative loss of a perfect absorber with that gap, a film's efficiency would be 5.4%.", "Spin–orbit coupling, which is left out, narrows the least direct gap by 0.67 eV, and may move the onsets by as much. The Abbe number would be lower, with the edge so near to blue light. A solar cell's efficiency could be far from this one.", "The remaining notes are on the crystal's structure and ground state.", "The crystal's relaxation moved far from the starting structure.", "The crystal's relaxation began in space group R3 with 10 atoms in the primitive cell, and ended within 0.03 Å of the higher symmetry of space group R-3."]}, "run_times": {"this_property": ["HSE06 single point with band energies (10 atoms, 50 k-points, bands at 3 k-points): 23 s on 16 vCPUs (AMD EPYC).", "r²SCAN+rVV10 single point with independent-particle optics (10 atoms, 4×4×4 k-mesh, 109 bands, k·p interpolation between the k-points): 75 s on 4 vCPUs (Intel Xeon).", "r²SCAN+rVV10 single point with independent-particle optics (10 atoms, 4×4×4 k-mesh, 1 k-point for the optics, 23 empty bands): 62 s on 4 vCPUs (Intel Xeon).", "Together these used 15 vCPU-minutes."]}}